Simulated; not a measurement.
{"formula": "SrCu12", "space_group": "I4/mmm", "property": "relaxed structure and formation energy", "method": {"name": "r²SCAN", "program": "dft", "known_error": "On alloys and other crystals with few anions or none in our tests, it missed measured formation enthalpies by 0.05 eV per atom and volumes by 1.5% on average. Its competing phases and elements may have used any of our builds. Put on one zero, their energies agreed within 0.13 meV per atom in nine of ten, but about one magnetic run in fifty ended in another state."}, "notes": ["A learned potential took the relaxation's first steps, and DFT finished it. No distortion of lower symmetry was looked for, except any that an order of spins or orbitals brings, so the crystal may be unstable against one.", "The hull is built from a list of measured and predicted phases of these elements, in the same method. Most of those were relaxed by a learned potential and then loosely by DFT, which in a few left the potential's cell as it was.", "In our tests the cohesive energies of 22 transition metals missed by 0.4 eV per atom on average, and a compound carries its elements' errors in proportion.", "The states at the Fermi level are averaged over about 0.1 eV.", "A label such as Cu1 counts that element's sites, in the structure's order.", "The formation energy is relative to fcc Sr (ferromagnetic in r²SCAN, unlike the real metal; the moments lower that metal by about 8 meV per Sr atom) and fcc Cu.", "Our list of phases has no other structure of this formula, so none was compared."], "values": {"formation_energy_eV_per_atom": 0.005, "energy_above_hull_meV_per_atom": 38, "cohesive_energy_eV_per_atom": 3.73, "band_gap_eV": 0.0, "states_at_fermi_level_per_eV_per_atom": 0.3, "unenhanced_sommerfeld_coefficient_mJ_per_K2_per_mol_of_atoms": 0.71, "density_g_per_cm3": 8.09, "volume_Å3_per_atom": 13.42, "magnetic_order": "none", "dimensions_of_bonding": 3, "is_polar": false, "nearest_neighbours_Å": {"Cu–Cu": 2.4, "Sr–Cu": 3.05}, "neighbours": {"Sr": "20 Cu (4 at 3.05, 8 at 3.15 and 8 at 3.24 Å)", "Cu1": "10 Cu (2 at 2.40, 4 at 2.45 and 4 at 2.61 Å) and 2 Sr at 3.24 Å [icosahedron]", "Cu2": "13 Cu (9 at 2.42 to 2.61 and 4 at 2.95 Å) and 1 Sr at 3.05 Å", "Cu3": "10 Cu at 2.45 to 2.88 Å and 2 Sr at 3.15 Å [distorted icosahedron]"}, "lowest_mixture_of_other_formulas": [{"formula": "SrCu13", "space_group": "Fm-3c", "share_of_atoms": 0.969, "formation_energy_eV_per_atom": -0.031, "structure_is_by_analogy": true}, {"formula": "SrCu3", "space_group": "R-3m", "share_of_atoms": 0.031, "formation_energy_eV_per_atom": -0.062, "structure_is_from": "OQMD"}], "energy_above_that_mixture_meV_per_atom": 38}, "structure": {"cell": {"a": 8.518, "c": 4.808}, "sites": [["Sr", "2a", 0, 0, 0], ["Cu", "8f", 0.25, 0.25, 0.25], ["Cu", "8i", 0.3579, 0, 0], ["Cu", "8j", 0.2608, 0.5, 0]], "relaxed_in": "r²SCAN", "before_relaxation": {"source": "a calculated one from the Alexandria database", "space_group": "I4/mmm", "cell": {"a": 8.633, "c": 4.86}, "sites": [["Sr", "2a", 0, 0, 0], ["Cu", "8f", 0.25, 0.25, 0.25], ["Cu", "8i", 0.3577, 0, 0], ["Cu", "8j", 0.2623, 0.5, 0]]}}, "notes_on_the_results": {"notes": ["The relaxed crystal is itself among the listed phases, one from Alexandria.", "No lower state came from starting with parallel spins."]}, "run_times": {"relaxation_and_ground_state": ["The learned potential PET-MAD, first guess at the structure, which DFT may not use (13 atoms): 11 s on 4 vCPUs (AMD EPYC).", "r²SCAN single point, 5 runs (13 atoms): from 11 s (180 k-points, light settings) to 27 s (500 k-points) on 4 vCPUs (AMD EPYC), summing to 87 s.", "r²SCAN relaxation, 2 runs (13 atoms, 6 steps): 13 s (256 k-points) and 15 s (500 k-points) on 16 vCPUs (AMD EPYC).", "r²SCAN single point with band energies (13 atoms, 256 k-points, bands at 140 k-points): 15 s on 16 vCPUs (AMD EPYC).", "Together these used 18 vCPU-minutes."]}}